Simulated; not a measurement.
{"formula": "La6SiBi2Te3", "space_group": "C2/m", "property": "orbital make-up of the electronic states", "method": {"name": "r²SCAN+rVV10, with Löwdin's projections of the states", "program": "our DFT code", "known_error": "In our tests on 61 crystals, our DFT code and VASP agreed within 0.05 eV on a centre and 1 point on a share nine times in ten, but another choice of orbitals often changes a share by 10 to 60% of itself, and typically moves a centre by 0.1 eV, or by 0.3 for an early metal's d and 0.7 for a metal's p."}, "notes": ["Our DFT code projects the states on free atoms' orbitals, made orthogonal by Löwdin's method, and our own script averages over energy, so counts and shares are approximate.", "A shell's centre is the mean energy of the middle 80% of its filled states, over all its element's atoms, and its marks are the means around their 10% and 90% points. Its count includes its share of the bonds, so a formally empty shell has one too.", "Densities of states are of both spins, and are converged to about 5%, except beside narrow peaks and in dips. Those at the Fermi level are averaged over about 0.1 eV, so beside a steep edge they take in its tail.", "The rest of the states lies in shells that aren't named, such as most elements' outer s, or in no orbital, as between the atoms. Most metals' empty p shells aren't projected on, so their neighbours' counts and shares take in part of that weight.", "The d shell of La is wide enough to take in part of the neighbours' states, so its weight in the filled states and at the Fermi level can be too high.", "The f shell of La is empty in the free atom, so its count is mixed in from other states, and its weight in the filled states and at the Fermi level depends much on the projection.", "These states are calculated without spin–orbit coupling, which would split Bi 6p and Te 5p."], "structure": {"cell": {"a": 19.999, "b": 4.576, "c": 9.213, "beta": 103.16}, "sites": [["La", "4i", 0.1565, 0, 0.0794], ["La", "4i", 0.1662, 0, 0.5823], ["La", "4i", 0.4993, 0, 0.2268], ["Si", "2a", 0, 0, 0], ["Bi", "4i", 0.3334, 0, 0.6657], ["Te", "2c", 0, 0, 0.5], ["Te", "4i", 0.3301, 0, 0.165]], "relaxed_in": "r²SCAN+rVV10", "starting_structure": "a calculated one from the Alexandria database"}, "values": {"filled_shells": {"La 5d": {"electrons_per_atom": 2.0, "centre_eV": null, "lower_mark_eV": null, "upper_mark_eV": -0.6}, "La 4f": {"electrons_per_atom": 0.2, "centre_eV": -1.93, "lower_mark_eV": -4.5, "upper_mark_eV": -0.3}, "Si 3p": {"electrons_per_atom": 3.1, "centre_eV": -1.39, "lower_mark_eV": -2.1, "upper_mark_eV": -1.1}, "Bi 6s": {"electrons_per_atom": 1.5, "centre_eV": -10.77, "lower_mark_eV": -10.9, "upper_mark_eV": -10.7}, "Bi 6p": {"electrons_per_atom": 3.7, "centre_eV": -2.22, "lower_mark_eV": -3.2, "upper_mark_eV": -1.6}, "Te 5s": {"electrons_per_atom": 1.6, "centre_eV": -11.93, "lower_mark_eV": -12.1, "upper_mark_eV": -11.7}, "Te 5p": {"electrons_per_atom": 4.5, "centre_eV": -3.69, "lower_mark_eV": -4.4, "upper_mark_eV": -2.6}}, "states_at_the_fermi_level_per_eV_per_atom": 0.39, "mean_states_per_eV_per_atom_in_ranges_from_the_fermi_level": {"−1.5 to 0 eV": 0.39, "−0.3 to 0 eV": 0.32, "0 to 0.3 eV": 0.42, "0 to 1.5 eV": 1.1}, "shares_at_the_fermi_level_percent": {"La 5d": 75, "La 4f": 11, "Bi 6p": 4, "Te 5p": 4, "Si 3p": 2, "the rest": 4}, "states_at_the_fermi_level_per_eV_per_atom_of_its_element": {"La 5d": 0.59, "La 4f": 0.084, "Si 3p": 0.088, "Bi 6s": 0.002, "Bi 6p": 0.087, "Te 5s": 0.002, "Te 5p": 0.058}}, "ground_state": {"method": "r²SCAN+rVV10", "program": "our DFT code", "energy_above_hull_meV_per_atom": 14, "magnetic_order": "none"}, "notes_on_the_results": {"notes": ["Part of La 5d lies far down, among the s bands, which pull its lower mark down to −7.6 eV, and can pull its centre too, which comes out at −2.61 eV, so neither is given as a value.", "Energies are from the Fermi level, and states are counted down to −12 eV, or −17 for La 5d, Si 3p, Bi 6s, Bi 6p, Te 5s and Te 5p. A shell may have gaps between its marks, so its centre is a mean and needn't be a level. Weight in a distant band can pull a mark far out, and the centre too.", "Within 1.5 eV of the Fermi level the density of states, per eV and atom and averaged over about 0.1 eV, is highest (5.72) at the upper end of that range. Within 1.5 eV of the Fermi level it is lowest (0.040) at −0.85 eV."]}, "run_times": {"this_property": ["Our DFT code, r²SCAN+rVV10 single point with density of states (12 atoms, 256 k-points, 1,800-point k-mesh for the density of states): 1.7 min on 16 vCPUs (AMD EPYC)."]}}